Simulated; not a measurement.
{"formula": "La2YO3", "space_group": "P-3m1", "property": "relaxed structure and formation energy", "method": {"name": "r²SCAN", "program": "dft", "known_error": "On oxides and halides in our tests, it missed measured formation enthalpies by 0.07 eV per atom and volumes by 1% on average. Its competing phases and elements may have used any of our builds. Put on one zero, their energies agreed within 0.13 meV per atom in nine of ten, but about one magnetic run in fifty ended in another state."}, "notes": ["A learned potential took the relaxation's first steps, and DFT finished it. No distortion of lower symmetry was looked for, except any that an order of spins or orbitals brings, so the crystal may be unstable against one.", "The hull is built from a list of measured and predicted phases of these elements, in the same method. Most of those were relaxed by a learned potential and then loosely by DFT, which in a few left the potential's cell as it was.", "In our tests the cohesive energies of 22 transition metals missed by 0.4 eV per atom on average, and a compound carries its elements' errors in proportion.", "The states at the Fermi level are averaged over about 0.1 eV.", "A label such as O1 counts that element's sites, in the structure's order.", "The formation energy is relative to double hcp La, hcp Y (ferromagnetic in r²SCAN, unlike the real metal; the moments lower that metal by about 40 meV per Y atom) and O₂ molecules.", "Our list of phases has no other structure of this formula, so none was compared."], "structure": {"cell": {"a": 3.512, "c": 8.968}, "sites": [["La", "2d", "1/3", "2/3", 0.3295], ["Y", "1a", 0, 0, 0], ["O", "1b", 0, 0, 0.5], ["O", "2d", "1/3", "2/3", 0.8687]], "relaxed_in": "r²SCAN", "before_relaxation": {"source": "a calculated one from the Open Quantum Materials Database", "space_group": "P-3m1", "cell": {"a": 3.518, "c": 8.829}, "sites": [["La", "2d", "1/3", "2/3", 0.3305], ["Y", "1a", 0, 0, 0], ["O", "1b", 0, 0, 0.5], ["O", "2d", "1/3", "2/3", 0.8632]]}}, "values": {"formation_energy_eV_per_atom": -3.083, "energy_above_hull_meV_per_atom": 65, "cohesive_energy_eV_per_atom": 6.5, "band_gap_eV": 0.0, "states_at_fermi_level_per_eV_per_atom": 0.48, "unenhanced_sommerfeld_coefficient_mJ_per_K2_per_mol_of_atoms": 1.14, "density_g_per_cm3": 7.19, "volume_Å3_per_atom": 15.97, "magnetic_order": "none", "dimensions_of_bonding": 3, "is_polar": false, "nearest_neighbours_Å": {"Y–O": 2.34, "La–O": 2.54}, "neighbours": {"La": "6 O (3 at 2.54 and 3 at 2.70 Å) and 6 La at 3.51 Å [LaO₆ octahedron, angles 81 to 96°]", "Y": "6 O at 2.34 Å [YO₆ octahedron, angles 83 to 97°]", "O1": "6 La at 2.54 Å", "O2": "3 Y at 2.34 Å and 3 La at 2.70 Å"}, "shortest_distances_of_other_pairs_Å": {"Y–Y": 3.51, "La–Y": 3.58}, "lowest_mixture_of_other_formulas": [{"formula": "La2O3", "space_group": "P-3m1", "share_of_atoms": 0.417, "formation_energy_eV_per_atom": -3.683, "structure_is_from": "the Materials Project"}, {"formula": "Y2O3", "space_group": "Ia-3", "share_of_atoms": 0.417, "formation_energy_eV_per_atom": -3.871, "structure_is_from": "the Materials Project"}, {"formula": "La", "share_of_atoms": 0.167}], "energy_above_that_mixture_meV_per_atom": 65}, "notes_on_the_results": {"notes": ["Through its 6 O, La shares edges with 9 La and 3 Y, and corners with 3 La (La–O–La 180°) and 3 Y. Through its 6 O, Y shares edges with 6 La and 6 Y, and corners with 6 La.", "Weak moments appear on a coarse mesh of k-points, but not on the finest."]}, "run_times": {"relaxation_and_ground_state": ["The learned potential PET-MAD, first guess at the structure, which DFT may not use (6 atoms): 12 s on 4 vCPUs (AMD EPYC).", "r²SCAN single point, 10 runs: from 7 s (6 atoms, 144 k-points, spin-polarised) to 25 s (12 atoms, 128 k-points, spin-polarised, light settings) on 4 vCPUs (AMD EPYC), summing to 2.2 min.", "r²SCAN single point, 2 runs (12 atoms, 128 k-points, spin-polarised, light settings): 13 to 15 s each on 16 vCPUs (AMD EPYC).", "r²SCAN relaxation, 2 runs (6 atoms, 540 k-points, spin-polarised, 6 steps): 11 to 14 s each on 16 vCPUs (AMD EPYC).", "r²SCAN single point (12 atoms, 128 k-points, spin-polarised, light settings): 18 s on 4 vCPUs (AMD EPYC).", "r²SCAN single point with band energies (6 atoms, 605 k-points, bands at 316 k-points): 14 s on 4 vCPUs (AMD EPYC).", "Together these used 26 vCPU-minutes."]}}